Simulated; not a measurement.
{"material": "amorphous SiO₂/largely crystalline HfO₂ with an oxide layer of 75% Ti and 25% Ce", "family": "dipole layers between amorphous silica and largely crystalline hafnia", "design": {"dopant": "Ti", "codopant": "Ce", "share": 25}, "added_cations_1e14_per_cm2": {"Ce": 1.81, "Ti": 5.44}, "method": "Learned potentials made this structure. NEP89 quenched the two films, and PET-MAD relaxed them, and then, with every mass set to 25 u, melted the middle of the stack at 5000 K, held it at 3200 K for 4.5 ps, cooled it to 1400 K in 9 ps and then to 100 K, and relaxed it. r²SCAN at 500 eV (PAW, Γ point, dipole correction) then relaxed it for up to 12 steps, towards 0.12 eV/Å. Atoms tagged 0 stayed where the potentials put them, and those tagged 2 moved as one body. The undoped stacks' and crystalline oxides' values were calculated beforehand in the DFT code, with the same PAW files. A threshold shift is the vacuum step of a blank, which is the same stack with a layer of HfO₂, less this stack's.", "check_against_measurements": "This method missed its check: for six elements, differences between mean shifts were 0.32 V off, where 0.25 was allowed and predicting no change gives 0.44. That supports a large change's direction, and not its size. The other quantities are unchecked. No measured shift was compared for Ce. Measured with Ti alone, in other stacks: about +0.25 V for 1 nm of its oxide (Maeng et al., Applied Physics Letters 96, 082905, 2010).", "limits": "There is no silicon channel, gate metal or fixed charge, and the layer was put at the interface by hand. The potentials have no explicit long-range electrostatics. PET-MAD's energies favour large dipoles more than r²SCAN's do, so it probably exaggerates differences between layers. The slab's free faces can set its gap. The melt's height is fixed by an assumed volume for each oxide, which the added thickness mostly repeats.", "note": "This is one small glass. Its step scatters from glass to glass by 0.6 to 1.2 V, depending on the layer, so only the mean of many is a prediction. A state's shares are as the DFT code divides it among the atoms, and another division would give other shares.", "zero_of_the_shifts": "The blank only adds HfO₂ to HfO₂, which should shift nothing, yet its vacuum step lies 0.26 ± 0.05 V from that of the stack with no layer, for an unknown cause. So the zero of these shifts is unsure by about that much, and those from the blank were mostly more negative than the measured ones.", "threshold_shift_of_all_cells_V": {"mean": -0.278, "standard_error": 0.061, "cells": 122, "mean_from_the_stack_with_no_layer": -0.015}, "r2SCAN": {"vacuum_step_hafnia_less_silica_eV": -1.001, "slab_gap_eV": 1.722, "highest_filled_state_shares": {"O": 0.95, "Si": 0.0, "Hf": 0.05, "Ce": 0.0, "Ti": 0.0}, "lowest_empty_state_shares": {"O": 0.05, "Si": 0.0, "Hf": 0.0, "Ce": 0.93, "Ti": 0.01}, "threshold_shift_V": -0.46, "largest_force_left_eV_per_angstrom": 0.244, "dopants": {"Ce": {"effective_coordination_number": 4.93, "oxygen_bond_angstrom": 2.228, "share_of_its_oxygens_on_Si": 0.1, "share_of_its_oxygens_on_Hf": 0.5}, "Ti": {"effective_coordination_number": 4.18, "oxygen_bond_angstrom": 1.866, "share_of_its_oxygens_on_Si": 0.26, "share_of_its_oxygens_on_Hf": 0.26}}, "Si_O_Si_bridges": 44, "oxygens_on_one_Si": 8, "O_O_bonds": 0}, "structure_from_the_learned_potentials": {"cell_angstrom": [10.5, 10.5, 29.0], "elements": "O Si O O O O O O O O O O O Si Si Si O O Si Si O O O O Si Si O Si Si O Si O Si O O O O Si O Si Si O O O Si O O O O O Si O O O O O O O Si O Si O Si O O Si Si Si Si O O O Hf O O Hf Hf O O O O O O O O O O O O Hf O O O Hf O Hf O O O O O O Hf O Hf O O Hf Hf Hf O O Hf O O O Hf Hf O O O O Hf O Hf Hf O Hf O Hf O Hf O O Hf Hf O O O Hf O O O Hf O O Ce O Ti O O O O Ti Ti O Ti O Ti O O O Ce O O Ti O O", "tags": "011001110001000011001101111100011001001110000010100101100001111000110011111211222221112122211112112122211122112122221122112121221122211222111212111111111111111111111111", "positions_angstrom": [[9.02, 7.674, 6.037], [8.276, 7.038, 12.087], [3.441, 7.917, 10.737], [6.569, 7.898, 8.647], [5.704, 0.952, 7.689], [3.602, 8.01, 13.393], [6.92, 6.243, 12.388], [2.504, 1.449, 10.039], [7.184, 9.766, 6.099], [5.627, 4.313, 5.471], [6.888, 3.154, 7.356], [1.468, 5.038, 12.037], [9.786, 10.264, 5.997], [10.114, 6.482, 6.375], [3.222, 9.884, 6.317], [6.782, 3.162, 5.728], [8.516, 7.847, 13.462], [0.173, 9.234, 13.654], [4.653, 4.762, 6.737], [9.652, 3.538, 6.012], [5.561, 5.944, 10.248], [0.892, 7.04, 10.471], [3.261, 10.345, 7.869], [5.675, 2.549, 9.741], [5.705, 5.379, 11.751], [2.106, 7.87, 9.753], [1.715, 9.435, 9.631], [9.058, 9.358, 13.757], [9.175, 4.836, 8.634], [6.327, 1.685, 5.237], [5.993, 0.391, 6.165], [7.257, 10.058, 10.163], [4.018, 8.803, 12.01], [0.166, 2.249, 5.87], [3.303, 5.57, 6.312], [9.578, 5.991, 12.151], [5.41, 5.811, 7.703], [2.508, 6.942, 6.729], [5.668, 9.062, 11.99], [5.532, 2.485, 11.35], [7.778, 8.755, 9.373], [2.224, 7.022, 8.322], [3.272, 8.268, 6.237], [9.987, 6.098, 7.967], [8.67, 9.215, 6.528], [1.891, 0.118, 5.696], [8.339, 7.784, 10.63], [4.352, 3.371, 7.573], [6.284, 1.203, 11.938], [10.084, 5.055, 5.565], [0.534, 0.724, 6.399], [10.051, 4.655, 10.016], [1.067, 7.062, 6.018], [3.393, 10.29, 11.924], [6.208, 3.848, 11.859], [8.748, 9.251, 8.149], [8.274, 3.358, 5.156], [9.363, 3.619, 7.595], [5.638, 2.512, 8.162], [4.005, 2.391, 11.84], [6.824, 10.213, 11.73], [4.284, 5.526, 12.452], [0.352, 5.635, 11.061], [4.597, 10.316, 5.597], [0.81, 0.624, 8.029], [6.348, 6.304, 8.903], [2.826, 1.288, 11.653], [8.386, 10.134, 16.752], [2.168, 0.381, 8.919], [7.698, 5.417, 8.898], [8.168, 10.157, 12.648], [1.254, 6.513, 14.261], [0.269, 7.799, 18.339], [0.138, 8.955, 20.153], [7.212, 8.996, 20.038], [1.941, 0.837, 23.412], [1.982, 10.41, 19.76], [1.915, 6.596, 18.192], [3.69, 7.236, 23.843], [3.69, 10.043, 23.784], [7.189, 10.045, 23.792], [7.192, 1.986, 23.842], [3.691, 4.793, 23.789], [7.358, 1.041, 19.762], [7.015, 3.664, 20.091], [0.429, 8.118, 16.249], [8.931, 4.84, 21.836], [5.877, 3.967, 15.191], [8.94, 7.561, 22.028], [8.94, 0.839, 23.414], [5.439, 10.088, 21.83], [4.883, 9.48, 18.188], [1.882, 3.842, 18.217], [5.449, 0.088, 19.744], [3.62, 8.962, 20.247], [1.941, 6.088, 23.416], [7.17, 6.204, 19.988], [3.534, 2.277, 16.201], [8.93, 10.088, 21.83], [0.093, 1.057, 19.764], [7.188, 4.796, 23.797], [5.44, 4.84, 21.835], [5.442, 0.838, 23.415], [5.386, 6.815, 18.251], [5.413, 5.158, 19.573], [0.122, 6.261, 19.863], [3.69, 1.984, 23.842], [0.191, 3.424, 22.316], [0.378, 2.547, 18.358], [1.882, 5.185, 19.743], [1.938, 4.835, 21.833], [6.978, 4.595, 17.607], [3.692, 8.673, 22.313], [1.941, 2.309, 22.024], [5.441, 7.561, 22.03], [1.938, 10.084, 21.829], [3.574, 7.762, 18.554], [8.918, 5.147, 19.677], [0.188, 10.043, 23.781], [0.192, 7.236, 23.842], [6.242, 6.789, 15.602], [3.486, 8.113, 16.323], [0.191, 8.673, 22.312], [3.684, 6.24, 19.982], [7.191, 3.429, 22.319], [9.008, 10.366, 19.808], [7.192, 7.237, 23.844], [3.691, 3.424, 22.316], [0.267, 3.751, 20.22], [7.27, 2.599, 18.315], [0.192, 1.984, 23.841], [8.939, 6.09, 23.419], [5.443, 2.311, 22.03], [5.415, 1.643, 18.182], [7.133, 7.711, 18.46], [5.442, 6.089, 23.42], [8.941, 2.312, 22.028], [0.19, 4.794, 23.787], [3.804, 5.836, 15.09], [3.592, 2.574, 18.476], [3.775, 3.726, 20.153], [1.941, 7.558, 22.026], [8.736, 5.416, 15.16], [7.19, 8.678, 22.316], [1.613, 1.587, 12.635], [5.2, 9.456, 15.007], [4.003, 10.428, 16.36], [8.124, 1.176, 17.157], [7.06, 5.213, 15.878], [2.179, 10.242, 15.198], [2.077, 1.25, 18.199], [9.111, 3.542, 18.365], [3.722, 1.056, 20.047], [10.177, 5.43, 14.06], [4.681, 7.663, 15.032], [4.447, 4.303, 17.655], [1.384, 8.498, 14.884], [1.965, 9.124, 18.268], [4.176, 4.078, 15.784], [0.075, 3.793, 14.095], [2.836, 3.79, 14.275], [9.463, 9.612, 17.933], [1.399, 2.019, 14.741], [7.187, 9.123, 17.045], [0.252, 2.175, 16.384], [2.769, 5.412, 13.481], [8.804, 10.021, 15.201], [8.9, 6.794, 18.153]]}, "structure_after_r2SCAN": {"cell_angstrom": [10.5, 10.5, 29.0], "elements": "O Si O O O O O O O O O O O Si Si Si O O Si Si O O O O Si Si O Si Si O Si O Si O O O O Si O Si Si O O O Si O O O O O Si O O O O O O O Si O Si O Si O O Si Si Si Si O O O Hf O O Hf Hf O O O O O O O O O O O O Hf O O O Hf O Hf O O O O O O Hf O Hf O O Hf Hf Hf O O Hf O O O Hf Hf O O O O Hf O Hf Hf O Hf O Hf O Hf O O Hf Hf O O O Hf O O O Hf O O Ce O Ti O O O O Ti Ti O Ti O Ti O O O Ce O O Ti O O", "tags": "011001110001000011001101111100011001001110000010100101100001111000110011111211222221112122211112112122211122112122221122112121221122211222111212111111111111111111111111", "positions_angstrom": [[9.02, 7.674, 6.037], [8.299, 7.14, 12.05], [3.412, 7.964, 10.628], [6.569, 7.898, 8.647], [5.704, 0.952, 7.689], [3.57, 8.002, 13.198], [6.958, 6.333, 12.409], [2.515, 1.479, 10.006], [7.184, 9.766, 6.099], [5.627, 4.313, 5.471], [6.888, 3.154, 7.356], [1.569, 5.195, 11.872], [9.786, 10.264, 5.997], [10.114, 6.482, 6.375], [3.222, 9.884, 6.317], [6.782, 3.162, 5.728], [8.635, 7.957, 13.417], [0.012, 9.726, 13.633], [4.653, 4.762, 6.737], [9.652, 3.538, 6.012], [5.579, 5.981, 10.265], [0.783, 7.141, 10.4], [3.261, 10.345, 7.869], [5.668, 2.612, 9.736], [5.737, 5.456, 11.776], [2.047, 7.902, 9.707], [1.672, 9.467, 9.621], [8.913, 9.567, 13.672], [9.175, 4.836, 8.634], [6.327, 1.685, 5.237], [5.993, 0.391, 6.165], [7.16, 10.14, 10.016], [3.959, 8.881, 11.875], [0.166, 2.249, 5.87], [3.303, 5.57, 6.312], [9.596, 6.1, 12.138], [5.41, 5.811, 7.703], [2.508, 6.942, 6.729], [5.588, 9.135, 11.814], [5.496, 2.57, 11.339], [7.74, 8.802, 9.339], [2.224, 7.022, 8.322], [3.272, 8.268, 6.237], [9.987, 6.098, 7.967], [8.67, 9.215, 6.528], [1.891, 0.118, 5.696], [8.318, 7.875, 10.607], [4.352, 3.371, 7.573], [6.228, 1.266, 11.901], [10.084, 5.055, 5.565], [0.534, 0.724, 6.399], [10.027, 4.685, 10.032], [1.067, 7.062, 6.018], [3.294, 10.357, 11.915], [6.202, 3.909, 11.879], [8.748, 9.251, 8.149], [8.274, 3.358, 5.156], [9.363, 3.619, 7.595], [5.638, 2.512, 8.162], [3.974, 2.463, 11.832], [6.728, 10.29, 11.574], [4.346, 5.642, 12.517], [0.323, 5.72, 11.024], [4.597, 10.316, 5.597], [0.81, 0.624, 8.029], [6.348, 6.304, 8.903], [2.774, 1.382, 11.636], [7.733, 10.624, 16.451], [2.168, 0.381, 8.919], [7.698, 5.417, 8.898], [8.086, 10.164, 12.424], [1.217, 7.046, 14.058], [-0.42, 8.18, 18.067], [-0.56, 9.337, 19.854], [6.511, 9.422, 19.711], [1.251, 1.254, 23.111], [1.326, 10.78, 19.453], [1.223, 6.952, 17.886], [3.0, 7.653, 23.542], [3.0, 10.46, 23.483], [6.498, 10.462, 23.491], [6.501, 2.404, 23.541], [3.0, 5.211, 23.488], [6.757, 1.495, 19.364], [6.302, 4.093, 19.773], [-0.114, 8.362, 15.961], [8.24, 5.257, 21.535], [5.755, 4.264, 15.202], [8.249, 7.979, 21.727], [8.249, 1.257, 23.113], [4.748, 10.505, 21.529], [4.213, 9.775, 17.953], [1.351, 4.209, 17.864], [4.867, 0.434, 19.456], [2.904, 9.334, 19.955], [1.25, 6.505, 23.115], [6.478, 6.69, 19.694], [3.14, 2.615, 16.032], [8.239, 10.506, 21.529], [-0.545, 1.436, 19.455], [6.498, 5.213, 23.496], [4.749, 5.257, 21.534], [4.751, 1.256, 23.114], [4.655, 7.147, 17.954], [4.725, 5.59, 19.382], [-0.618, 6.603, 19.486], [3.0, 2.401, 23.541], [-0.499, 3.842, 22.015], [-0.214, 2.927, 18.055], [1.186, 5.536, 19.43], [1.248, 5.253, 21.532], [6.728, 5.226, 17.482], [3.002, 9.091, 22.012], [1.251, 2.726, 21.723], [4.75, 7.978, 21.729], [1.247, 10.502, 21.528], [2.861, 8.126, 18.281], [8.129, 5.553, 19.296], [-0.502, 10.461, 23.48], [-0.499, 7.653, 23.541], [6.018, 7.282, 15.627], [2.985, 8.488, 16.002], [-0.499, 9.09, 22.011], [2.964, 6.628, 19.71], [6.5, 3.847, 22.018], [8.355, 10.783, 19.519], [6.502, 7.655, 23.543], [3.001, 3.842, 22.015], [-0.299, 4.098, 19.888], [6.536, 3.052, 17.936], [-0.498, 2.402, 23.54], [8.249, 6.507, 23.118], [4.752, 2.729, 21.729], [4.783, 1.825, 17.879], [6.379, 8.126, 18.07], [4.751, 6.506, 23.119], [8.25, 2.73, 21.727], [-0.501, 5.211, 23.486], [3.576, 6.078, 15.125], [2.994, 2.884, 18.276], [3.061, 4.12, 19.887], [1.25, 7.976, 21.725], [8.593, 5.785, 15.216], [6.5, 9.096, 22.015], [1.543, 1.766, 12.565], [4.907, 9.669, 14.667], [3.948, 10.83, 16.067], [7.377, 1.692, 16.628], [6.884, 5.678, 15.76], [1.96, 10.681, 15.144], [1.448, 1.633, 17.931], [8.439, 3.733, 18.169], [3.104, 1.406, 19.762], [10.103, 6.051, 14.182], [4.365, 7.926, 14.924], [4.31, 4.412, 17.572], [1.15, 8.892, 14.904], [1.26, 9.476, 17.978], [4.003, 4.341, 15.631], [0.221, 4.486, 14.173], [2.85, 4.034, 14.058], [8.789, 10.101, 17.621], [1.162, 2.356, 14.645], [6.427, 9.768, 16.835], [-0.274, 2.501, 16.053], [2.697, 5.677, 13.334], [8.29, 10.214, 14.992], [8.189, 7.332, 17.812]]}, "run_times": ["melt and quench of 2 cells with the learned potential PET-MAD, 64 runs (168 atoms): 2,931 to 5,860 s each on 4 vCPUs (AMD EPYC).", "r²SCAN relaxation, 128 runs (168 atoms): 215 to 11,271 s each on 16 vCPUs (AMD EPYC, Intel Xeon).", "HSE06 single point, 4 runs (168 atoms): 455 to 694 s each on 16 vCPUs (AMD EPYC)."]}